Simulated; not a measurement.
{"formula": "Rb2Hg2Te2Se", "space_group": "C2/m", "property": "spin–orbit splittings at the band edges", "method": {"name": "r²SCAN with spin–orbit coupling", "program": "dft", "known_error": "In our tests on 11 semiconductors with no atom heavier than tellurium, r²SCAN's split-off energies were typically 5% under the measured ones (in Carrier and Wei, arXiv:cond-mat/0403409), while its gaps are usually too narrow, and its spin splittings have had only one test against measurement (Sakano et al., arXiv:1205.3005)."}, "notes": ["The bands, and so the gap, were made self-consistent with spin–orbit coupling, with no atom moved.", "The crystal has an inversion, which with time reversal keeps every level twofold, so no band's spins are split.", "Coordinates of k are in the reciprocal axes of the conventional cell.", "The remaining notes are on the crystal's structure and ground state.", "Without spin–orbit coupling, a narrow gap in r²SCAN+rVV10 of a compound of Sb, Te, Hg or Tl can be too wide as well as too narrow.", "With spin–orbit coupling a gap in r²SCAN+rVV10 is usually too narrow, so it needn't be nearer the real one than the gap without."], "values": {"r²SCAN_gap_without_the_coupling_eV": 0.63, "r²SCAN_gap_with_the_coupling_eV": 0.53, "valence_top_at": "Γ", "conduction_bottom_at": "near k = (0.83, 0, 0.15)", "valence_split_off_energy_eV": 0.5, "valence_spin_splitting_meV": 0, "valence_spin_splitting_coefficient_α_eV_Å": 0, "conduction_spin_splitting_meV": 0, "conduction_spin_splitting_coefficient_α_eV_Å": 0}, "structure": {"cell": {"a": 15.515, "b": 4.642, "c": 8.742, "beta": 126.49}, "sites": [["Rb", "4i", 0.4456, 0, 0.2037], ["Hg", "4i", 0.2008, 0, 0.3008], ["Te", "4i", 0.1766, 0, 0.6288], ["Se", "2a", 0, 0, 0]], "relaxed_in": "r²SCAN+rVV10", "starting_structure": "a calculated one from the Alexandria database"}, "ground_state": {"method": "r²SCAN+rVV10", "program": "dft", "energy_above_hull_meV_per_atom": 41, "magnetic_order": "none"}, "notes_on_the_results": {"notes": ["Without the coupling, the valence edge at Γ has three levels within 263 meV. With it, the second pair of levels there lies 125 meV lower than the first, and the third 598 meV lower. That fits one threefold level which the crystal field has split, with a split-off energy of 501 meV, though the levels' orbitals weren't examined.", "Without the coupling, the conduction edge isn't a threefold level that lies clear of the other bands, so it gets no split-off energy."]}, "run_times": {"this_property": ["r²SCAN single point, 2 runs (7 atoms): 10 s (45 k-points) and 36 s (189 k-points) on 4 vCPUs (Intel Xeon).", "r²SCAN single point with band energies (7 atoms, 108 k-points, bands at 157 k-points): 11 s on 16 vCPUs (Intel Xeon).", "r²SCAN single point with band energies, 2 runs (7 atoms, 108 k-points): 19 s (bands at 22 k-points) and 24 s (bands at 10 k-points) on 4 vCPUs (Intel Xeon).", "r²SCAN+SOC single point with band energies (7 atoms, 60 k-points, with a search for the band edges over many further k-points): 17 s on 16 vCPUs (Intel Xeon).", "Together these used 13 vCPU-minutes."]}}